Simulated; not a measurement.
{"formula": "TiMnSb", "space_group": "P4/nmm", "property": "magnetic ground state among collinear orders", "method": {"name": "r²SCAN", "program": "dft", "known_error": "On metals of V to Ni other than oxides and halides in our tests, it told rightly whether a magnet has a net moment or is an antiferromagnet in 82 of 96, made strong magnets' net moments 14% too large on average, and gave moments to 13 of 22 that have no magnetic order. Its competing phases and elements may have used any of our builds. Put on one zero, their energies agreed within 0.13 meV per atom in nine of ten, but about one magnetic run in fifty ended in another state."}, "notes": ["The moments are spins alone, and a site's is that within a sphere whose radius is about 0.4 of its atom's shortest bond.", "The values with spin–orbit coupling rest on a further run, with no atom moved and the spins started along c. All the others leave it out.", "Plain r²SCAN's moments in the antiferromagnetic metals that we tested were about right where the measured ones are large, but 1 to 2 μB too high where those are about 2 μB or less. Plain r²SCAN also gives moments, small or large, to many metals that have no magnetic order.", "r²SCAN's large moments on Mn made several metals' volumes over 5% too large in our tests."], "caution": "Some of these results are doubtful; see the notes after them.", "structure": {"origin_choice": 2, "cell": {"a": 4.045, "c": 6.766}, "sites": [["Ti", "2c", 0.25, 0.25, 0.301], ["Mn", "2a", 0.75, 0.25, 0], ["Sb", "2c", 0.25, 0.25, 0.7212]], "relaxed_in": "r²SCAN", "starting_structure": "a calculated one from the Alexandria database"}, "values": {"magnetic_order": "antiferromagnetic", "kind_of_order_is_decided_in_this_method": true, "net_moment_μB_per_formula_unit": 0.0, "site_moments_μB": {"Ti": [1.01, -1.01], "Mn": [3.53, -3.53]}, "with_spin_orbit": {"sizes_of_spin_moments_μB": {"Ti": 1.01, "Mn": 3.53}}, "without_it_on_the_same_k_points": {"sizes_of_spin_moments_μB": {"Ti": 1.01, "Mn": 3.53}}, "list_of_orders": [{"order": "the ground state's order (spins opposed in none of the Mn–Mn pairs at 2.87 Å, none at 4.06 Å and all at 6.70 Å)", "energy_meV_per_magnetic_atom": -19.1}, {"order": "spins opposed in none of the Mn–Mn pairs at 2.87 Å, none at 4.06 Å and half at 6.70 Å", "energy_meV_per_magnetic_atom": -8.1}, {"order": "parallel spins on Mn with Ti opposed", "energy_meV_per_magnetic_atom": 0}, {"order": "spins opposed in half of the Mn–Mn pairs at 2.87 Å, half at 4.06 Å and none at 6.70 Å", "energy_meV_per_magnetic_atom": 222}, {"order": "spins opposed in all of the Mn–Mn pairs at 2.87 Å, none at 4.06 Å and all at 6.70 Å", "energy_meV_per_magnetic_atom": 361}]}, "ground_state": {"method": "r²SCAN", "program": "dft", "energy_above_hull_meV_per_atom": 0}, "notes_on_the_results": {"notes": ["By their coarse meshes of k-points, the list's energies can be several meV off.", "Learned potentials relaxed some other structures of this formula and put them higher, and DFT didn't calculate them, so one may still be lower.", "Spins are parallel out to 6.40 Å, and opposed in all of the Mn–Mn pairs at 6.77 Å and in all at 7.35 Å. The spins form alternating (001) layers, 6.8 Å apart.", "This is the lowest state found from 15 collinear starts. The list's distances and energies, per Mn, are from rougher runs with fewer k-points, on the structure relaxed from parallel spins. With the two compared states relaxed and with the full k-points, this state lies 22 meV per Mn below the state whose large Mn spins are parallel. The list leaves out further states, from +234 up."]}}